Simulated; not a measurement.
{"formula": "SbAsSe3", "space_group": "Pnma", "property": "point defect", "of": {"defect": "Se vacancy", "site": ["Se", "4c", 0.5023, 0.25, 0.1199]}, "method": {"name": "HSE06 supercell at one k-point, with the atoms held where r²SCAN+rVV10 left them after a search in PBEsol, and corrected for its size", "program": "VASP 6.6.1, with our DFT code for the band gap and the permittivities, and pydefect 0.10.1 for the correction", "known_error": "Seven anion vacancies' levels were 0.5 eV from measured ones on average."}, "notes": ["Charges from +2 to −2 were calculated, in a supercell of 60 atoms whose images lie 9.6 Å apart. There, at one mean-value k-point, away from Γ, VASP relaxed 16 defect structures with PBEsol, and then, with r²SCAN+rVV10, the best at each charge that the defect held. A relaxation stops, often at its first step in the second functional, once it is predicted to gain under 4 meV more in the first or 8 meV in the second, and that gain is counted. One that runs out of steps may have up to 50 meV left. The size correction (after Kumagai and Oba) uses a static permittivity of 23 to 132 by axis. Of three sites it is on the one that is lowest at a charge of +2, by 0.10 and 0.17 eV in PBEsol. Its other charges were started only there, and on another site its levels may differ.", "Only the nearest neighbours are listed, so longer bonds may be left out.", "The remaining notes are on the crystal's structure and ground state.", "Without spin–orbit coupling, a narrow gap in r²SCAN+rVV10 of a compound of Sb, Te, Hg or Tl can be too wide as well as too narrow."], "caution": "Some of these results are doubtful; see the notes after them.", "structure": {"cell": {"a": 9.62, "b": 3.872, "c": 13.866}, "sites": [["Sb", "4c", 0.0293, 0.25, 0.1361], ["As", "4c", 0.1468, 0.25, 0.555], ["Se", "4c", 0.1656, 0.25, 0.9725], ["Se", "4c", 0.2991, 0.25, 0.7099], ["Se", "4c", 0.5023, 0.25, 0.1199]], "relaxed_in": "r²SCAN+rVV10", "starting_structure": "a calculated one from the Alexandria database"}, "values": {"host_band_gap_eV": 0.93, "stable_charges": [2, -2], "transition_levels": [{"charges": "+2/-2", "above_valence_band_eV": 0.78, "below_conduction_band_eV": 0.15}]}, "ground_state": {"method": "r²SCAN+rVV10", "program": "our DFT code", "energy_above_hull_meV_per_atom": 14, "magnetic_order": "none"}, "notes_on_the_results": {"notes": ["VASP then ran HSE06 on five of the defect's structures and on the perfect cell, with the atoms held. Those are the states that were stable in r²SCAN or might become so, and the hybrid hasn't tested any other charge. The valence-band top is the perfect cell's highest level, moved by r²SCAN's step from its k-point to the true top, and the gap of 0.9 eV is HSE06's by our DFT code. These values leave out spin–orbit coupling, which narrows the ground state's gap by 0.03 eV.", "As the Fermi level rises through the gap, the defect's charge goes from +2 to −2. (+2/−2) lies 0.78 eV above the valence-band top and 0.15 eV below the conduction-band bottom. It takes more than one electron at once (negative U), and there the charge +1 lies 0.15 eV higher by a hydrogen-like estimate, 0 lies 0.19 eV higher and −1 lies 0.35 eV higher.", "Counting from the valence-band top, the study from r²SCAN+rVV10's energies, in the same gap, has (+2/−2) at 0.66 eV.", "At a charge of +2, its 3 nearest As (at first 2.57 to 2.80 Å away) move by up to 0.2 Å outwards. At a charge of −2, one As atom nearby moves 1.9 Å towards the site, and then has 1 Se at 2.44 Å and 2 As at 2.49 to 2.71 Å.", "That near the conduction-band bottom, and at so high a charge, (+2/−2) may not lie in the gap at all, given the error of the correction for the cell's size."]}, "run_times": {"this_property": ["Our DFT code, r²SCAN single point, 2 runs (20 atoms): 14 s (20 k-points) and 42 s (72 k-points) on 4 vCPUs.", "Our DFT code, r²SCAN single point with band energies (20 atoms, 48 k-points, bands at 75 k-points): 3 s on one H100 GPU.", "Our DFT code, r²SCAN single point with band energies, 4 runs (20 atoms, 48 k-points): from 17 s (bands at 17 k-points) to 67 s (bands at 24 k-points) on 4 vCPUs, summing to 2.1 min.", "Our DFT code, HSE06 single point with band energies (20 atoms, 32 k-points, bands at 9 k-points): 10 min on 32 vCPUs (Intel Xeon).", "Our DFT code, r²SCAN single point with band energies (20 atoms, 48 k-points, bands at 4 k-points): 35 s on 4 vCPUs (Intel Xeon 6975P-C).", "Our DFT code, r²SCAN DFPT Γ-point phonons, permittivity and Born charges with their ground state (20 atoms, 72 k-points, further k-points of its own for the field's response): 14 s on one H100 GPU.", "pydefect, finite-size charge corrections, 20 runs: 2 to 4 s each on 4 vCPUs (AMD EPYC), summing to 67 s.", "Its runs, timed or not, include those on the perfect crystal, and the semilocal search for the defect's structures."]}}